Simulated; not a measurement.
{"formula": "LaCoSi2", "space_group": "R-3m", "property": "orbital make-up of the electronic states", "method": {"name": "r²SCAN, with Löwdin's projections of the states", "program": "our DFT code", "known_error": "In our tests on 61 crystals, our DFT code and VASP agreed within 0.05 eV on a centre and 1 point on a share nine times in ten, but another choice of orbitals often changes a share by 10 to 60% of itself, and typically moves a centre by 0.1 eV, or by 0.3 for an early metal's d and 0.7 for a metal's p."}, "notes": ["Our DFT code projects the states on free atoms' orbitals, made orthogonal by Löwdin's method, and our own script averages over energy, so counts and shares are approximate.", "A shell's centre is the mean energy of the middle 80% of its filled states, over all its element's atoms, and its marks are the means around their 10% and 90% points. Its count includes its share of the bonds, so a formally empty shell has one too.", "Energies are from the Fermi level, and states are counted down to −12 eV, or −17 for La 5d and Si 3p. A shell may have gaps between its marks, so its centre is a mean and needn't be a level. Weight in a distant band can pull a mark far out, and the centre too.", "Densities of states are of both spins, and are converged to about 5%, except beside narrow peaks and in dips. Those at the Fermi level are averaged over about 0.1 eV, so beside a steep edge they take in its tail.", "The rest of the states lies in shells that aren't named, such as most elements' outer s, or in no orbital, as between the atoms. Most metals' empty p shells aren't projected on, so their neighbours' counts and shares take in part of that weight.", "The d shell of La is wide enough to take in part of the neighbours' states, so its weight in the filled states and at the Fermi level can be too high.", "The f shell of La is empty in the free atom, so its count is mixed in from other states, and its weight in the filled states and at the Fermi level depends much on the projection."], "values": {"filled_shells": {"La 5d": {"electrons_per_atom": 2.3, "centre_eV": -2.21, "lower_mark_eV": -7.5, "upper_mark_eV": -0.4}, "La 4f": {"electrons_per_atom": 0.2, "centre_eV": -1.68, "lower_mark_eV": -5.4, "upper_mark_eV": -0.3}, "Co 3d": {"electrons_per_atom": 8.0, "centre_eV": -1.81, "lower_mark_eV": -3.9, "upper_mark_eV": -0.7}, "Si 3p": {"electrons_per_atom": 2.8, "centre_eV": -3.74, "lower_mark_eV": -8.6, "upper_mark_eV": -0.9}}, "states_at_the_fermi_level_per_eV_per_atom": 0.42, "mean_states_per_eV_per_atom_in_ranges_from_the_fermi_level": {"−1.5 to 0 eV": 0.91, "−0.3 to 0 eV": 0.55, "0 to 0.3 eV": 0.51, "0 to 1.5 eV": 0.35}, "shares_at_the_fermi_level_percent": {"Co 3d": 37, "Si 3p": 27, "La 5d": 24, "La 4f": 4, "the rest": 7}, "states_at_the_fermi_level_per_eV_per_atom_of_its_element": {"La 5d": 0.42, "La 4f": 0.073, "Co 3d": 0.63, "Si 3p": 0.23}}, "structure": {"cell": {"a": 3.908, "c": 16.272}, "sites": [["La", "3a", 0, 0, 0], ["Co", "3b", 0, 0, 0.5], ["Si", "6c", 0, 0, 0.2026]], "relaxed_in": "r²SCAN", "starting_structure": "a calculated one from the Alexandria database"}, "ground_state": {"method": "r²SCAN", "program": "our DFT code", "energy_above_hull_meV_per_atom": 0, "magnetic_order": "none"}, "notes_on_the_results": {"notes": ["Within 1.5 eV of the Fermi level the density of states, per eV and atom and averaged over about 0.1 eV, is highest (2.17) at the lower end of that range. Within 1.5 eV of the Fermi level it is lowest (0.086) at +1.35 eV."]}, "run_times": {"this_property": ["Our DFT code, r²SCAN single point with density of states (4 atoms, 11×11×11 k-mesh, 20×20×20 k-mesh for the density of states): 13 s on 16 vCPUs (AMD EPYC)."]}}